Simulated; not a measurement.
{"formula": "V3S5", "space_group": "P1", "property": "a calculation that gave no result", "of": {"calculation": "a slab", "settings": {"faces": 3, "most_electrons": 3000, "hybrid_electrons": 1200, "states": true, "thickness": 12, "hybrid": true}, "face": "(0 1 -1)", "cut": "1 of 2"}, "method": {"name": "a slab, for the crystal as relaxed in r²SCAN", "program": "dft"}, "notes": ["Those differ slightly, which adds to the error of any difference between the runs, and can by itself fail a check.", "The remaining notes are on the crystal's structure and ground state.", "r²SCAN can choose the wrong magnetic order, or give one to a crystal that really has none."], "caution": "The crystal's structure or ground state is in some doubt; see the notes after the results.", "structure": {"cell": {"a": 5.58, "b": 7.111, "c": 7.831, "alpha": 110.8, "beta": 97.17, "gamma": 104.93}, "sites": [["V", "1a", 0, 0, 0], ["V", "1a", 0.0706, 0.2906, 0.8007], ["V", "1a", 0.199, 0.3956, 0.3934], ["V", "1a", 0.4132, 0.8019, 0.7985], ["V", "1a", 0.6073, 0.1938, 0.1935], ["V", "1a", 0.7992, 0.5981, 0.5958], ["S", "1a", 0.0444, 0.652, 0.8917], ["S", "1a", 0.1025, 0.9419, 0.7042], ["S", "1a", 0.241, 0.0559, 0.2922], ["S", "1a", 0.3029, 0.3407, 0.1008], ["S", "1a", 0.4331, 0.4503, 0.6921], ["S", "1a", 0.4956, 0.7369, 0.498], ["S", "1a", 0.6396, 0.852, 0.0928], ["S", "1a", 0.7032, 0.1454, 0.8996], ["S", "1a", 0.8427, 0.2525, 0.4946], ["S", "1a", 0.9007, 0.5402, 0.3026]], "relaxed_in": "r²SCAN", "starting_structure": "a guess, made by putting other elements into another crystal's structure, and relaxing or resizing it with learned potentials"}, "ground_state": {"method": "r²SCAN", "program": "dft", "energy_above_hull_meV_per_atom": 56, "magnetic_order": "antiferromagnetic"}, "notes_on_the_results": {"notes": ["The slab of (0 1 -1) gave no values. A run needed more time or memory than it was given.", "The remaining notes are on the crystal's structure and ground state.", "Another structure of this formula, one from the Materials Project in space group P-1, lies 30 meV per atom below the crystal.", "Calculated moments can open a gap as narrow as this crystal's in one that is really a metal, as r²SCAN's do in TaSe₂, though a real gap may also be wider."]}, "run_times": {"this_calculation": ["The learned potential PET-OMat, first guess at the structure, which DFT may not use (32 atoms): 17 s on 4 vCPUs (AMD EPYC).", "The learned potential PET-OMat, screening and relaxations of candidate slabs, 5 runs: from 9 s (at most 96 atoms) to 5.4 min (at most 96 atoms, 12 faces) on 16 vCPUs, summing to 14 min.", "r²SCAN single point, with its SCF unconverged (96 atoms, 12 k-points, spin-polarised, cell with vacuum): 52 min on 16 vCPUs (AMD EPYC).", "r²SCAN single point, with its SCF unconverged, 7 runs (spin-polarised, cell with vacuum): from 1.9 h (288 atoms, 4 k-points) to 4.6 h (160 atoms, 28 k-points) on 32 vCPUs, summing to 21 h.", "r²SCAN single point, 3 runs (spin-polarised, cell with vacuum): from 64 min (160 atoms, 8 k-points) to 3.6 h (288 atoms, 4 k-points) on 32 vCPUs (AMD EPYC), summing to 5.9 h.", "r²SCAN single point, 2 runs (64 atoms, spin-polarised, cell with vacuum): 5.7 min (6 k-points) and 59 min (35 k-points) on 16 vCPUs (AMD EPYC).", "r²SCAN single point, 5 runs (spin-polarised): from 55 s (32 atoms, 64 k-points) to 7.4 min (32 atoms, 385 k-points) on 16 vCPUs (AMD EPYC), summing to 15 min.", "r²SCAN single point, 3 runs (spin-polarised, cell with vacuum): from 6.7 min (160 atoms, 8 k-points) to 11 min (96 atoms, 35 k-points) on 32 vCPUs (AMD EPYC), summing to 28 min.", "r²SCAN single point, out of memory, 6 runs (spin-polarised, cell with vacuum): from 4 s (96 atoms, 35 k-points) to 27 s (288 atoms, 12 k-points) on 32 vCPUs, summing to 52 s.", "r²SCAN single point, out of memory, 2 runs (160 atoms, 28 k-points, spin-polarised, cell with vacuum): 22 to 28 s each on 16 vCPUs (AMD EPYC).", "r²SCAN relaxation in a fixed cell (64 atoms, 6 k-points, spin-polarised, cell with vacuum, 5 steps): 22 min on 16 vCPUs (AMD EPYC).", "r²SCAN relaxation in a fixed cell (64 atoms, 20 k-points, spin-polarised, cell with vacuum, 6 steps): 87 min on 32 vCPUs (AMD EPYC).", "r²SCAN relaxation in a fixed cell, with its SCF unconverged (64 atoms, 20 k-points, spin-polarised, cell with vacuum, 3 steps): 1.8 h on 16 vCPUs (AMD EPYC).", "r²SCAN relaxation in a fixed cell (96 atoms, 20 k-points, spin-polarised, cell with vacuum, 5 steps): 11 min on 32 vCPUs (AMD EPYC).", "HSE06 single point with band energies, 2 runs (32 atoms, 18 k-points, spin-polarised): 3.0 min (bands at 7 k-points) and 4.5 min (bands at 6 k-points) on 32 vCPUs (AMD EPYC).", "PBEsol+U single point, 6 runs (32 atoms, 6 k-points, spin-polarised): 26 s to 1.7 min each on 4 vCPUs (AMD EPYC), summing to 5.6 min.", "PBEsol+U search for the lowest filling of the orbitals (32 atoms, 6 k-points, spin-polarised, light settings): 4.0 min on 4 vCPUs (AMD EPYC).", "PBEsol+U single point (32 atoms, 6 k-points, spin-polarised): 1.7 min on 4 vCPUs (AMD EPYC).", "HSE06 single point with band energies, with its SCF unconverged (32 atoms, 18 k-points, bands at 6 k-points, spin-polarised): 3.0 min on 32 vCPUs (AMD EPYC).", "HSE06 single point with band energies (32 atoms, 18 k-points, bands at 6 k-points, spin-polarised): 22 min on 32 vCPUs (AMD EPYC).", "r²SCAN single point with band energies, 2 runs (32 atoms, bands at 1 k-point, spin-polarised): 20 s (18 k-points) and 41 s (40 k-points) on 16 vCPUs (AMD EPYC).", "HSE06 single point, with its SCF unconverged (64 atoms, 6 k-points, spin-polarised, cell with vacuum): 8.3 min on 32 vCPUs (AMD EPYC).", "HSE06 single point, unfinished (64 atoms, 6 k-points, spin-polarised, cell with vacuum): 5.0 h on 32 vCPUs (AMD EPYC).", "Together these used 1173 vCPU-hours."]}}